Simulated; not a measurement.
{"formula": "CaSc4Zn5", "space_group": "P4/mmm", "property": "relaxed structure and formation energy", "method": {"name": "r²SCAN", "program": "dft", "known_error": "On alloys and other crystals with few anions or none in our tests, it missed measured formation enthalpies by 0.05 eV per atom and volumes by 1.5% on average. Its competing phases and elements may have used any of our builds. Put on one zero, their energies agreed within 0.13 meV per atom in nine of ten, but about one magnetic run in fifty ended in another state."}, "notes": ["A learned potential took the relaxation's first steps, and DFT finished it. No distortion of lower symmetry was looked for, except any that an order of spins or orbitals brings, so the crystal may be unstable against one.", "The hull is built from a list of measured and predicted phases of these elements, in the same method. Most of those were relaxed by a learned potential and then loosely by DFT, which in a few left the potential's cell as it was.", "In our tests the cohesive energies of 22 transition metals missed by 0.4 eV per atom on average, and a compound carries its elements' errors in proportion.", "The states at the Fermi level are averaged over about 0.1 eV.", "A label such as Sc1 counts that element's sites, in the structure's order.", "The formation energy is relative to fcc Ca, hcp Sc (ferromagnetic in r²SCAN, unlike the real metal; the moments lower that metal by about 40 meV per Sc atom) and hcp Zn.", "Our list of phases has no other structure of this formula, so none was compared."], "values": {"formation_energy_eV_per_atom": -0.365, "energy_above_hull_meV_per_atom": 11, "cohesive_energy_eV_per_atom": 2.92, "band_gap_eV": 0.0, "states_at_fermi_level_per_eV_per_atom": 0.69, "unenhanced_sommerfeld_coefficient_mJ_per_K2_per_mol_of_atoms": 1.62, "density_g_per_cm3": 4.67, "volume_Å3_per_atom": 19.45, "magnetic_order": "none", "dimensions_of_bonding": 3, "is_polar": false, "nearest_neighbours_Å": {"Sc–Zn": 2.83, "Ca–Zn": 3.15}, "neighbours": {"Ca": "8 Zn at 3.15 Å, 4 Ca at 3.39 Å and 2 Sc at 3.56 Å", "Sc1": "8 Zn (4 at 2.83 and 4 at 2.89 Å), 5 Sc (1 at 3.28 and 4 at 3.39 Å) and 1 Ca at 3.56 Å", "Sc2": "8 Zn (4 at 2.90 and 4 at 2.91 Å) and 6 Sc (1 at 3.27, 1 at 3.28 and 4 at 3.39 Å)", "Zn1": "8 Sc at 2.90 Å and 2 Zn at 3.29 Å", "Zn2": "4 Sc at 2.83 Å, 1 Zn at 3.14 Å and 4 Ca at 3.15 Å", "Zn3": "8 Sc (4 at 2.89 and 4 at 2.91 Å) and 2 Zn at 3.14 and 3.29 Å"}, "lowest_mixture_of_other_formulas": [{"formula": "ScZn", "space_group": "Pm-3m", "share_of_atoms": 0.8, "formation_energy_eV_per_atom": -0.407, "structure_is_from": "the Materials Project"}, {"formula": "CaZn", "space_group": "Pnma", "share_of_atoms": 0.2, "formation_energy_eV_per_atom": -0.252, "structure_is_by_analogy": true}], "energy_above_that_mixture_meV_per_atom": 11}, "structure": {"cell": {"a": 3.389, "c": 16.94}, "sites": [["Ca", "1a", 0, 0, 0], ["Sc", "2g", 0, 0, 0.2101], ["Sc", "2g", 0, 0, 0.4035], ["Zn", "1d", 0.5, 0.5, 0.5], ["Zn", "2h", 0.5, 0.5, 0.1207], ["Zn", "2h", 0.5, 0.5, 0.306]], "relaxed_in": "r²SCAN", "before_relaxation": {"source": "a calculated one, made by putting other elements into a structure from the Materials Project or the Crystallography Open Database and relaxing it with the learned potential PET-OMat", "space_group": "P4/mmm", "cell": {"a": 3.41, "c": 17.093}, "sites": [["Ca", "1a", 0, 0, 0], ["Sc", "2g", 0, 0, 0.2105], ["Sc", "2g", 0, 0, 0.4035], ["Zn", "1d", 0.5, 0.5, 0.5], ["Zn", "2h", 0.5, 0.5, 0.1197], ["Zn", "2h", 0.5, 0.5, 0.3069]]}}, "notes_on_the_results": {"notes": ["No lower state came from starting with parallel or opposed spins."]}, "run_times": {"relaxation_and_ground_state": ["The learned potential PET-MAD, first guess at the structure, which DFT may not use (10 atoms): 19 s on 4 vCPUs (AMD EPYC).", "r²SCAN single point, 9 runs (10 atoms): from 12 s (256 k-points, light settings) to 36 s (256 k-points, spin-polarised, light settings) on 4 vCPUs (AMD EPYC), summing to 3.8 min.", "r²SCAN single point, 2 runs (20 atoms, 128 k-points, spin-polarised, light settings): 8 to 10 s each on 16 vCPUs.", "r²SCAN relaxation (10 atoms, 256 k-points, 4 steps): 9 s on 16 vCPUs (AMD EPYC).", "r²SCAN single point with band energies (10 atoms, 256 k-points, bands at 141 k-points): 12 s on 16 vCPUs (AMD EPYC).", "Together these used 27 vCPU-minutes."]}}